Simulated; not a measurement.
{"formula": "Sc4AuGeC", "space_group": "Cmcm", "property": "plasma frequency and Fermi velocity", "method": {"name": "r²SCAN", "program": "The DFT code and BoltzTraP2 26.3.1", "known_error": "In our tests on 28 metals, its plasma frequencies missed the measured ones by 13% in the median and were mostly too high, most of all in the magnets Fe and FeSn, at 1.7 and 2.6 times the measured."}, "notes": ["BoltzTraP2 interpolated the bands from 348 irreducible k-points. The sums over the Fermi surface are at 300 K, without spin–orbit coupling. The plasma frequency is Drude's, unscreened. All electrons are taken to have one mean free path λ, which isn't calculated. Correlations that make electrons heavier are left out."], "values": {"plasma_frequency_eV": 2.2, "rms_fermi_velocity_1e5_m_per_s": 2.85, "resistivity_times_mean_free_path_1e-16_ohm_m2": 31.4, "lowest_plasma_frequency_eV": 1.39, "highest_plasma_frequency_eV": 2.7, "resistivity_times_mean_free_path_along_best_axis_1e-16_ohm_m2": 20.6, "resistivity_times_mean_free_path_along_worst_axis_1e-16_ohm_m2": 68.7}, "structure": {"cell": {"a": 6.289, "b": 13.641, "c": 6.263}, "sites": [["Sc", "4c", 0, 0.0814, 0.25], ["Sc", "4c", 0, 0.4173, 0.25], ["Sc", "8d", 0.25, 0.25, 0], ["Au", "4c", 0, 0.8859, 0.25], ["Ge", "4c", 0, 0.6198, 0.25], ["C", "4c", 0, 0.2503, 0.25]], "relaxed_in": "r²SCAN", "starting_structure": "a calculated one from the Alexandria database"}, "ground_state": {"method": "r²SCAN", "program": "dft", "energy_above_hull_meV_per_atom": 81, "magnetic_order": "none"}, "notes_on_the_results": {"notes": ["The plasma frequency is 2.70 eV along c, 2.29 along a and 1.39 along b, with a root mean square of 2.20. On their own k-mesh, these sums have 0.44 states per eV and atom at the Fermi level.", "The resistivity times λ is 20.6 × 10⁻¹⁶ Ω m² along c, 30.8 along a and 68.7 along b, with a harmonic mean of 31.4."]}, "run_times": {"this_property": ["r²SCAN single point with band energies, 5 runs (14 atoms, 200 k-points): from 12 s (bands at 60 k-points) to 28 s (bands at 320 k-points) on 16 vCPUs (Intel Xeon), summing to 1.8 min.", "BoltzTraP2, band interpolation and Boltzmann transport, 3 runs (14 atoms, 5 bands): from 2 s (60 irreducible k-points) to 2 s (348 irreducible k-points) on 4 vCPUs (AMD EPYC), summing to 6 s.", "Together these used 29 vCPU-minutes."]}}